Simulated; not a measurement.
{"formula": "Cd4Te3Se", "space_group": "R3m", "property": "point defect", "of": {"defect": "Li on Cd's site", "site": ["Cd", "3a", 0, 0, 0]}, "method": {"name": "r²SCAN+rVV10 supercell at one k-point, searched from several starting structures in PBEsol, corrected for its size, and set against HSE06's band edges", "program": "VASP 6.6.1, with our DFT code for the band edges and the permittivity, and pydefect 0.10.1 for the correction", "known_error": "Twenty-four acceptors' levels were 0.26 eV from measured ones on average, and mostly too deep; formation energies were 0.5 eV off for Schottky and Frenkel pairs, nearly all in halides, and a like calculation of neutral oxygen vacancies was 0.8 eV off."}, "notes": ["Only the nearest neighbours are listed, so longer bonds may be left out.", "The remaining notes are on the crystal's structure and ground state.", "Without spin–orbit coupling, a narrow gap in r²SCAN+rVV10 of a compound of Sb, Te, Hg or Tl can be too wide as well as too narrow.", "With spin–orbit coupling a gap in r²SCAN+rVV10 is usually too narrow, so it needn't be nearer the real one than the gap without."], "caution": "Some of these results are doubtful; see the notes after them.", "structure": {"cell": {"a": 4.536, "c": 44.43}, "sites": [["Cd", "3a", 0, 0, 0], ["Cd", "3a", 0, 0, 0.2473], ["Cd", "3a", 0, 0, 0.4948], ["Cd", "3a", 0, 0, 0.7424], ["Te", "3a", 0, 0, 0.184], ["Te", "3a", 0, 0, 0.4315], ["Te", "3a", 0, 0, 0.9364], ["Se", "3a", 0, 0, 0.6829]], "relaxed_in": "r²SCAN+rVV10", "starting_structure": "a calculated one from the Alexandria database"}, "values": {"host_band_gap_eV": 1.19, "stable_charges": [0, -1], "transition_levels": [{"charges": "0/-1", "above_valence_band_eV": 0.07, "below_conduction_band_eV": 1.12, "kind": "shallow acceptor"}], "formation_energy_with_fermi_level_at_valence_band_top_eV": {"0": 0.82, "-1": 0.89}, "formation_energy_with_fermi_level_in_mid_gap_eV": 0.3, "growth_for_these_energies": {"favours_the_defect": "most", "chemical_potentials_from_elements_at_0_K_eV": {"Li": -1.92, "Cd": -1.03}, "in_equilibrium_with": ["the phases into which the crystal would decompose, in its place", "elemental Te", "solid CdTe from the Materials Project", "solid Li₂Se from the Materials Project"]}}, "ground_state": {"method": "r²SCAN+rVV10", "program": "our DFT code", "energy_above_hull_meV_per_atom": 14, "magnetic_order": "none"}, "notes_on_the_results": {"notes": ["Charges from +1 to −1 were calculated, in a supercell of 56 atoms whose images lie 12.0 Å apart. There, at one mean-value k-point, away from Γ, VASP relaxed ten defect structures with PBEsol, and then, with r²SCAN+rVV10, the best at each charge that the defect held. A relaxation stops, often at its first step in the second functional, once it is predicted to gain under 4 meV more in the first or 8 meV in the second, and that gain is counted. One that runs out of steps may have up to 50 meV left. The size correction (after Kumagai and Oba) uses a static permittivity of 10.5 to 10.6 by axis. Of three sites it is on the one that is lowest at a charge of −1, by 0.20 and 0.22 eV in PBEsol. Its other charges were started only there, and on another site its levels may differ. Of the four sites that Cd has, only three were calculated.", "Aligned by the mean electrostatic potential, HSE06's valence-band top lies 0.22 eV below r²SCAN+rVV10's, and its conduction-band bottom 0.21 eV above r²SCAN+rVV10's, whose gap is 0.76 eV with the supercell's settings. These values leave out spin–orbit coupling, which narrows the ground state's gap by 0.26 eV. Unless it is said below, a deep level stays put while those edges move, so its depth changes by that edge's shift.", "The level (0/−1) is shallow: no deeper state of its hole was found by a search that began in PBEsol, and a hydrogen-like model with a calculated band mass of 0.55 free-electron masses binds it by roughly 0.068 eV.", "At a charge of −1, it has 3 Se at 2.68 Å and 1 Te at 2.79 Å, where Cd had 3 Se at 2.72 Å and 1 Te at 2.83 Å.", "These energies put the crystal 14 meV per atom above its competing phases of other formulas, which is within the functional's error, so it is taken as level with them, which narrows the chemical potentials' range or fixes them.", "With the Fermi level at the valence-band top, the formation energy is 1.66 eV at a charge of +1. By these runs that charge is never stable, and in a larger cell the defect may not keep it.", "With the Fermi level less than 0.30 eV below the conduction-band bottom its energy is below zero, so it would form until it had pushed the Fermi level back.", "The remaining notes are on the crystal's structure and ground state.", "Another structure of this formula, one from the Materials Project in space group Pmm2, lies 6 meV per atom below the crystal."]}, "run_times": {"this_property": ["Our DFT code, r²SCAN single point, 2 runs (8 atoms): 11 s (49 k-points) and 16 s (128 k-points) on 4 vCPUs (AMD EPYC).", "Our DFT code, r²SCAN single point with band energies, 3 runs (8 atoms, 100 k-points): from 12 s (bands at 3 k-points) to 24 s (bands at 59 k-points) on 4 vCPUs, summing to 59 s.", "Our DFT code, HSE06 single point (8 atoms, 100 k-points): 95 s on 16 vCPUs (AMD EPYC).", "Our DFT code, r²SCAN DFPT Γ-point phonons, permittivity and Born charges with their ground state (8 atoms, 100 k-points, 675-point k-mesh for the density and further k-points of its own for the field's response): 1.9 min on 16 vCPUs (AMD EPYC).", "pydefect, finite-size charge corrections, 9 runs: 2 to 3 s each on 4 vCPUs, summing to 21 s.", "Its runs, timed or not, include those on the perfect crystal, and any on an element, but not those behind its hull of competing phases."]}}